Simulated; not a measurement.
{"formula": "SrY2GeN4", "space_group": "Cmcm", "property": "Seebeck coefficient against doping and temperature", "of": {"carriers": "electrons"}, "method": {"name": "Boltzmann equation at a constant relaxation time, on r²SCAN's bands with spin–orbit coupling", "program": "The DFT code and BoltzTraP2 26.3.1", "known_error": "In our only tests with gaps over 1 eV in r²SCAN, on three oxides and TiCoSb, whose gaps reach 2.2 eV, it fell short of all 14 measured coefficients, typically by a third. Our checks add no k-points between the lines that a note describes, so a value can occasionally be off by several times what they show, above all where many bands cross near an edge, as in a supercell."}, "notes": ["Each mass is that of one parabolic band with as many electrons and the same conductivity or Seebeck coefficient.", "The values without an axis are for grains of all orientations side by side.", "While one sign of carrier conducts, the coefficient depends on how the relaxation time changes with energy, and not on its length. The second set of values has scattering in proportion to the density of states, which in doped crystals missed measurements by more, nearly always falling short, and sometimes had the wrong sign.", "Doping only moves the Fermi level in the static crystal's bands, which is crude at 10²¹ per cm³. Phonon drag and polarons are left out, and whether the crystal can be so doped or so heated isn't calculated.", "The remaining notes are on the crystal's structure and ground state.", "The gap in r²SCAN is typically 20 to 30% too narrow, by our tests."], "structure": {"cell": {"a": 3.396, "b": 11.894, "c": 11.767}, "sites": [["Sr", "4c", 0, 0.095, 0.25], ["Y", "8f", 0, 0.3698, 0.0391], ["Ge", "4c", 0, 0.8237, 0.25], ["N", "4a", 0, 0, 0], ["N", "4c", 0, 0.4149, 0.25], ["N", "8f", 0, 0.2606, 0.621]], "relaxed_in": "r²SCAN", "starting_structure": "a calculated one from the Alexandria database"}, "values": {"net_doping_per_cm3": [1e+18, 1e+19, 1e+20, 1e+21], "seebeck_coefficient_microvolt_per_K": {"300 K": [-411, -220, -75, -27], "600 K": [-506, -311, -138, -51], "900 K": [-568, -372, -191, -70]}, "seebeck_coefficient_with_scattering_by_density_of_states_microvolt_per_K": {"300 K": [-363, -175, -44, -25], "600 K": [-450, -255, -86, -39], "900 K": [-502, -306, -125, -50]}, "seebeck_coefficient_by_axis_microvolt_per_K": {"a": {"300 K": [-413, -222, -77, -30], "600 K": [-511, -316, -145, -55], "900 K": [-578, -381, -200, -76]}, "b": {"300 K": [-407, -216, -69, -16], "600 K": [-496, -301, -125, -30], "900 K": [-549, -352, -167, -44]}, "c": {"300 K": [-407, -216, -70, -23], "600 K": [-497, -301, -126, -41], "900 K": [-552, -356, -173, -55]}}, "conductivity_over_relaxation_time_1e18_per_ohm_m_s": {"300 K": [0.065, 0.64, 6.1, 48], "600 K": [0.062, 0.62, 5.9, 48], "900 K": [0.059, 0.59, 5.7, 47]}, "conductivity_over_relaxation_time_by_axis_1e18_per_ohm_m_s": {"a": {"300 K": [0.12, 1.2, 12, 110], "600 K": [0.12, 1.2, 12, 110], "900 K": [0.12, 1.2, 12, 110]}, "b": {"300 K": [0.047, 0.47, 4.2, 19], "600 K": [0.043, 0.43, 3.9, 19], "900 K": [0.039, 0.38, 3.5, 19]}, "c": {"300 K": [0.025, 0.24, 2.2, 12], "600 K": [0.022, 0.22, 2.0, 12], "900 K": [0.02, 0.2, 1.8, 12]}}, "undoped_seebeck_coefficient_microvolt_per_K": {"900 K": -500}, "undoped_seebeck_coefficient_with_scattering_by_density_of_states_microvolt_per_K": {"900 K": -812}, "undoped_seebeck_coefficient_by_axis_microvolt_per_K": {"a": {"900 K": -456}, "b": {"900 K": -651}, "c": {"900 K": -508}}, "undoped_conductivity_over_relaxation_time_1e18_per_ohm_m_s": {"900 K": 0.0013}, "undoped_conductivity_over_relaxation_time_by_axis_1e18_per_ohm_m_s": {"a": {"900 K": 0.0027}, "b": {"900 K": 0.00078}, "c": {"900 K": 0.00045}}, "undoped_carriers_of_each_sign_per_cm3": {"900 K": 1.8e+16}, "fermi_level_above_the_conduction_band_bottom_eV": {"300 K": [-0.06, 0.01, 0.14, 0.49], "600 K": [-0.17, -0.05, 0.12, 0.49], "900 K": [-0.31, -0.13, 0.09, 0.48]}, "conductivity_mass_in_electron_masses": {"300 K": [0.43, 0.44, 0.46, 0.58], "600 K": [0.45, 0.46, 0.48, 0.59], "900 K": [0.48, 0.48, 0.5, 0.6]}, "seebeck_mass_in_electron_masses": {"300 K": [0.52, 0.53, 0.56, 0.91], "600 K": [0.55, 0.55, 0.59, 0.85], "900 K": [0.6, 0.6, 0.64, 0.8]}, "highest_power_factor_over_relaxation_time_1e10_W_per_m_K2_s": {"300 K": 4.5, "600 K": 14, "900 K": 27}, "doping_at_that_power_factor_per_cm3": {"300 K": 7e+20, "600 K": 7e+20, "900 K": 5e+20}, "seebeck_coefficient_at_that_power_factor_microvolt_per_K": {"300 K": -36, "600 K": -66, "900 K": -99}, "with_a_coefficient_of_at_least_100_microvolt_per_K": {"highest_power_factor_over_relaxation_time_1e10_W_per_m_K2_s": {"300 K": 3.8, "600 K": 12, "900 K": 27}, "doping_at_that_power_factor_per_cm3": {"300 K": 4e+19, "600 K": 2e+20, "900 K": 5e+20}, "seebeck_coefficient_at_that_power_factor_microvolt_per_K": {"300 K": -127, "600 K": -101, "900 K": -100}}, "gap_of_these_bands_eV": 1.45}, "ground_state": {"method": "r²SCAN", "program": "dft", "energy_above_hull_meV_per_atom": 68, "magnetic_order": "none"}, "notes_on_the_results": {"notes": ["The bands have a gap of 1.45 eV, against a gap of 1.45 eV without spin–orbit coupling.", "Within 0.3 eV of their bottom, the conduction bands have minima at the zone-boundary point k = (0, 1, 0) (one valley). Here k is in the reciprocal axes of the conventional cell. Valleys with a barrier of under 15 meV between them count as one. Where two bands cross, the interpolation can make the crossing look like a valley.", "The sums count the calculated bands' states within 1.2 eV of the band edges, with BoltzTraP2's limit on the Fermi function's argument (fd._FD_XMAX) set to 60. For the second set, our script finds the mean squared velocity at each energy in bins of 0.005 meV, on up to eight randomly shifted k-meshes.", "BoltzTraP2 interpolated the bands from 630 k-points that symmetry leaves distinct, and misses further points near the edges by about 1 meV. The crystal's lattice planes lie up to 11.8 Å apart, so each k-point near a band edge was put on a line of 16 across the zone, at right angles to those planes. As a check, the sums were repeated with lines of half as many, and with a Fourier series that is smoother from one line to the next, each time with other random shifts. That changes the given tables of Seebeck coefficients and conductivities by 3% or less, with a coefficient's size taken as at least 86 μV/K and at most 500.", "The undoped values hang on the gap, and the coefficient above all on the assumption that electrons and holes have the same relaxation time. At 900 K they hold only for a perfect crystal, since a real one's defects can outnumber so few carriers. At 300 and 600 K so few carriers cross the gap that they aren't given.", "The highest power factor is sought among the dopings of 10¹⁷ to 10²¹ per cm³ that give the coefficient the carriers' own sign, and leave the Fermi level within 0.5 eV of the gap. At 300, 600 and 900 K its coefficient is under 100 μV/K in size, so the carriers' own conduction of heat would leave a poor thermoelectric."]}, "run_times": {"this_property": ["r²SCAN+SOC single point with band energies, 3 runs (16 atoms, 48 k-points): from 27 s (bands at 54 k-points) to 46 s (bands at 75 k-points) on 16 vCPUs (Intel Xeon), summing to 1.9 min.", "r²SCAN+SOC single point with band energies, 2 runs (16 atoms, 48 k-points): 2.5 min (bands at 239 k-points) and 5.1 min (bands at 238 k-points) on 16 vCPUs (Intel Xeon).", "BoltzTraP2, band interpolation and Boltzmann transport, 3 runs (16 atoms, 13 bands): from 14 s (340 irreducible k-points) to 27 s (630 irreducible k-points) on 4 vCPUs (AMD EPYC), summing to 64 s.", "BoltzTraP2, band interpolation and search for valleys (16 atoms, 13 bands, 159 irreducible k-points): 2 s on 4 vCPUs (AMD EPYC).", "Together these used 2.6 vCPU-hours."]}}